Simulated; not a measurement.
{"formula": "Ba2LaNbO6", "space_group": "R-3", "property": "lattice thermal conductivity", "of": {"temperature_K": 300}, "method": {"name": "the phonons' Boltzmann equation by relaxation times, with three-phonon and isotope scattering, and wave-like tunnelling between branches, on forces from r²SCAN", "program": "The DFT code and phono3py 4.13, with our own scripts for the force constants", "known_error": "In our tests near 300 K, some in PBEsol, crystals that were too anharmonic for this method or had imaginary modes came out at 0.3 to 4 times the measured value."}, "notes": ["The crystal is taken as perfectly ordered, and any mixing of its elements on one kind of site, as in a solid solution, would usually lower the conductivity, and greatly if their masses differ widely.", "Wavevectors q are in the reciprocal axes of the conventional cell.", "The remaining notes are on the crystal's structure and ground state.", "In a wide-gap oxide of Ti, V, Nb, Ta, Mo or W, the gap in r²SCAN is typically 0 to 15% below the measured edge of absorption, by our tests."], "caution": "Some of these results are doubtful; see the notes after them.", "structure": {"cell": {"a": 6.159, "c": 14.791}, "sites": [["Ba", "6c", 0, 0, 0.2526], ["La", "3a", 0, 0, 0], ["Nb", "3b", 0, 0, 0.5], ["O", "18f", 0.034, 0.456, 0.2446]], "relaxed_in": "r²SCAN", "starting_structure": "a guess, made by putting other elements into another crystal's structure, and relaxing or resizing it with learned potentials"}, "values": {"conductivity_W_per_m_K": null}, "ground_state": {"method": "r²SCAN", "program": "dft", "energy_above_hull_meV_per_atom": 0, "magnetic_order": "none"}, "notes_on_the_results": {"notes": ["The conductivity isn't settled, since the fitted force constants give imaginary phonons, among them one of 14i cm⁻¹ at q = (1/6, −1/12, 1/4) (in the Brillouin zone of R-3), with 46% of its kinetic energy on O, 34% on Ba and 15% on La, so the crystal may be unstable at 0 K in this method, though the error from the fit or the k-points can be as large in a soft mode.", "With the imaginary modes simply left out, phono3py gives 1.0 W/(m K) at 300 K, as a mean over directions, with principal values from 0.96 to 1.0. That is by relaxation times and tunnelling, and without four-phonon scattering. It may be far off, and counts as no value. In our test in DFT, five real crystals with modes of up to 110i cm⁻¹ came out at 0.3 to 1.9 times their measured conductivities.", "A separate calculation of its harmonic spectrum, by frozen waves, found no imaginary mode at its own wavevectors."]}, "run_times": {"this_property": ["Drawing of randomly displaced supercells: 2 s on 4 vCPUs (AMD EPYC).", "r²SCAN single point, 124 runs: from 8 s (30 atoms, 4 k-points) to 22 s (40 atoms, 2×2×2 k-mesh) on 4 vCPUs, summing to 30 min.", "r²SCAN single point, 22 runs (50 atoms): from 6 s (9 k-points) to 29 s (2×2×2 k-mesh) on 16 vCPUs, summing to 4.3 min.", "r²SCAN DFPT permittivity and Born charges with their ground state (10 atoms, 4×4×4 k-mesh, further k-points of its own for the field's response): 9 s on 16 vCPUs (AMD EPYC).", "phono3py, harmonic phonons, after a fit of force constants to given forces (10 atoms, 1,215 q-points): 42 s on 16 vCPUs (Intel Xeon).", "phono3py, phonon Boltzmann transport by relaxation times with three-phonon scattering, after a fit of force constants to given forces (10 atoms, 1,215 q-points): 3.8 min on 16 vCPUs (Intel Xeon).", "Together these used 4.4 vCPU-hours."]}}